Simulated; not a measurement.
{"formula": "Ag2SbBr5", "space_group": "Cm", "property": "orbital make-up of the electronic states", "method": {"name": "r²SCAN+rVV10, with Löwdin's projections of the states", "program": "our DFT code", "known_error": "In our tests on 61 crystals, our DFT code and VASP agreed within 0.05 eV on a centre and 1 point on a share nine times in ten, but another choice of orbitals often changes a share by 10 to 60% of itself, and typically moves a centre by 0.1 eV, or by 0.3 for an early metal's d and 0.7 for a metal's p."}, "notes": ["Our DFT code projects the states on free atoms' orbitals, made orthogonal by Löwdin's method, and our own script averages over energy, so counts and shares are approximate.", "A shell's centre is the mean energy of the middle 80% of its filled states, over all its element's atoms, and its marks are the means around their 10% and 90% points. Its count includes its share of the bonds, so a formally empty shell has one too.", "Energies are from the valence-band top, and states are counted down to −12 eV, or −17 for Sb 5s, Sb 5p and Br 4p. A shell may have gaps between its marks, so its centre is a mean and needn't be a level. Weight in a distant band can pull a mark far out, and the centre too.", "The shares of the highest filled and the lowest empty state are means over any states that are degenerate with them. Those within 0.3 eV can differ, since a flatter band nearby can outweigh that state.", "The rest of the states lies in shells that aren't named, such as most elements' outer s, or in no orbital, as between the atoms. Most metals' empty p shells aren't projected on, so their neighbours' counts and shares take in part of that weight.", "These states are calculated without spin–orbit coupling, which would split Br 4p and Sb 5p.", "The remaining notes are on the crystal's structure and ground state.", "r²SCAN+rVV10 puts Cu's and Ag's filled d levels too high, so such a compound's gap is typically 1 to 2 eV too narrow, and can close."], "structure": {"cell": {"a": 12.582, "b": 7.381, "c": 6.17, "beta": 119.03}, "sites": [["Ag", "4b", 0, 0.2217, 0], ["Sb", "2a", 0.3501, 0, 0.3212], ["Br", "2a", 0.1591, 0, 0.8747], ["Br", "2a", 0.5639, 0, 0.8347], ["Br", "2a", 0.918, 0, 0.1966], ["Br", "4b", 0.2654, 0.2506, 0.4783]], "relaxed_in": "r²SCAN+rVV10", "starting_structure": "a calculated one from the Alexandria database"}, "values": {"filled_shells": {"Ag 4d": {"electrons_per_atom": 9.9, "centre_eV": -2.43, "lower_mark_eV": -3.7, "upper_mark_eV": -0.9}, "Sb 5s": {"electrons_per_atom": 1.9, "centre_eV": -8.41, "lower_mark_eV": -12.9, "upper_mark_eV": -1.8}, "Sb 5p": {"electrons_per_atom": 2.3, "centre_eV": null, "lower_mark_eV": null, "upper_mark_eV": -1.8}, "Br 4p": {"electrons_per_atom": 5.4, "centre_eV": -2.44, "lower_mark_eV": -4.3, "upper_mark_eV": -0.7}}, "shares_within_0.3_eV_of_the_valence_band_top_percent": {"Br 4p": 58, "Ag 4d": 35, "Sb 5s": 1, "the rest": 6}, "shares_within_0.3_eV_of_the_conduction_band_bottom_percent": {"Sb 5p": 50, "Br 4p": 30, "Sb 5s": 4, "Ag 4d": 1, "the rest": 16}, "shares_of_the_highest_filled_state_percent": {"Br 4p": 60, "Ag 4d": 33, "Sb 5s": 2, "the rest": 5}, "shares_of_the_lowest_empty_state_percent": {"Sb 5p": 47, "Br 4p": 29, "Sb 5s": 5, "Ag 4d": 1, "the rest": 18}}, "ground_state": {"method": "r²SCAN+rVV10", "program": "our DFT code", "energy_above_hull_meV_per_atom": 89, "magnetic_order": "none"}, "notes_on_the_results": {"notes": ["Part of Sb 5p lies far down, among the s bands, which pull its lower mark down to −12.3 eV, and can pull its centre too, which comes out at −4.40 eV, so neither is given as a value.", "The remaining notes are on the crystal's structure and ground state.", "The crystal's relaxation began in space group P1 with 8 atoms in the primitive cell, and ended within 0.03 Å of the higher symmetry of space group Cm."]}, "run_times": {"this_property": ["Our DFT code, r²SCAN+rVV10 single point with density of states (8 atoms, 80 k-points, 891-point k-mesh for the density of states): 65 s on 16 vCPUs (Intel Xeon)."]}}